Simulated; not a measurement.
{"formula": "BaSr5S6", "space_group": "C2/m", "property": "Seebeck coefficient against doping and temperature", "of": {"carriers": "electrons"}, "method": {"name": "Boltzmann equation at a constant relaxation time, on HSE06's bands with spin–orbit coupling, as our own script fitted them to its levels and r²SCAN's", "program": "The DFT code and BoltzTraP2 26.3.1", "known_error": "In our only tests with gaps over 1 eV in r²SCAN, on three oxides and TiCoSb, whose gaps reach 2.2 eV, it fell short of all 14 measured coefficients, typically by a third."}, "notes": ["BoltzTraP2 interpolated the bands from 402 k-points that symmetry leaves distinct, and misses further points near the edges by about 3 meV.", "Each mass is that of one parabolic band with as many electrons and the same conductivity or Seebeck coefficient.", "The values without an axis are for grains of all orientations side by side. In so low a symmetry the axes are the conductivity's principal ones, which are found anew at each doping and temperature.", "While one sign of carrier conducts, the coefficient depends on how the relaxation time changes with energy, and not on its length. The second set of values has scattering in proportion to the density of states, which in doped crystals missed measurements by more, nearly always falling short, and sometimes had the wrong sign.", "The highest power factor is sought among the dopings of 10¹⁷ to 10²¹ per cm³ that give the coefficient the carriers' own sign, and leave the Fermi level within 0.5 eV of the gap.", "Doping only moves the Fermi level in the static crystal's bands, which is crude at 10²¹ per cm³. Phonon drag and polarons are left out, and whether the crystal can be so doped or so heated isn't calculated.", "The remaining notes are on the crystal's structure and ground state.", "The gap in r²SCAN+rVV10 is typically 20 to 30% too narrow, by our tests."], "structure": {"cell": {"a": 7.451, "b": 12.905, "c": 7.448, "beta": 109.5}, "sites": [["Ba", "2a", 0, 0, 0], ["Sr", "2d", 0, 0.5, 0.5], ["Sr", "4g", 0, 0.3331, 0], ["Sr", "4h", 0, 0.1661, 0.5], ["S", "4i", 0.2568, 0, 0.7447], ["S", "8j", 0.2441, 0.329, 0.7456]], "relaxed_in": "r²SCAN+rVV10", "starting_structure": "a calculated one from the Alexandria database"}, "values": {"net_doping_per_cm3": [1e+18, 1e+19, 1e+20, 1e+21], "seebeck_coefficient_microvolt_per_K": {"300 K": [-495, -299, -125, -28], "600 K": [-585, -388, -198, -56], "900 K": [-636, -438, -245, -82]}, "seebeck_coefficient_with_scattering_by_density_of_states_microvolt_per_K": {"300 K": [-445, -252, -91, -16], "600 K": [-538, -341, -158, -33], "900 K": [-590, -393, -203, -52]}, "seebeck_coefficient_by_axis_microvolt_per_K": {"best conducting": {"300 K": [-495, -299, -125, -29], "600 K": [-586, -389, -200, -58], "900 K": [-639, -441, -248, -88]}, "second": {"300 K": [-495, -299, -125, -30], "600 K": [-586, -389, -199, -55], "900 K": [-637, -440, -246, -77]}, "third": {"300 K": [-495, -299, -125, -26], "600 K": [-584, -386, -196, -53], "900 K": [-632, -434, -240, -80]}}, "conductivity_over_relaxation_time_1e18_per_ohm_m_s": {"300 K": [0.067, 0.67, 6.6, 61], "600 K": [0.066, 0.66, 6.5, 60], "900 K": [0.064, 0.64, 6.4, 59]}, "conductivity_over_relaxation_time_by_axis_1e18_per_ohm_m_s": {"best conducting": {"300 K": [0.068, 0.67, 6.6, 66], "600 K": [0.066, 0.66, 6.6, 63], "900 K": [0.065, 0.65, 6.5, 63]}, "second": {"300 K": [0.067, 0.67, 6.6, 63], "600 K": [0.066, 0.66, 6.5, 62], "900 K": [0.065, 0.65, 6.4, 59]}, "third": {"300 K": [0.067, 0.67, 6.6, 55], "600 K": [0.065, 0.65, 6.4, 54], "900 K": [0.063, 0.63, 6.2, 54]}}, "fermi_level_above_the_conduction_band_bottom_eV": {"300 K": [-0.08, -0.02, 0.07, 0.35], "600 K": [-0.22, -0.1, 0.04, 0.34], "900 K": [-0.38, -0.2, -0.01, 0.33]}, "conductivity_mass_in_electron_masses": {"300 K": [0.42, 0.42, 0.43, 0.46], "600 K": [0.43, 0.43, 0.43, 0.47], "900 K": [0.44, 0.44, 0.44, 0.48]}, "seebeck_mass_in_electron_masses": {"300 K": [1.0, 1.0, 1.0, 0.95], "600 K": [1.0, 1.0, 1.0, 0.94], "900 K": [1.0, 1.0, 1.0, 0.95]}, "highest_power_factor_over_relaxation_time_1e10_W_per_m_K2_s": {"300 K": 10, "600 K": 28, "900 K": 48}, "doping_at_that_power_factor_per_cm3": {"300 K": 9e+19, "600 K": 2e+20, "900 K": 4e+20}, "seebeck_coefficient_at_that_power_factor_microvolt_per_K": {"300 K": -130, "600 K": -137, "900 K": -147}, "gap_of_these_bands_eV": 3.32}, "ground_state": {"method": "r²SCAN+rVV10", "program": "dft", "energy_above_hull_meV_per_atom": 11, "magnetic_order": "none"}, "notes_on_the_results": {"notes": ["The bands are r²SCAN's, corrected by a fit to HSE06's own levels at 38 k-points. Near the edges the fit misses a point that is left out of it by about 5 meV, on average.", "The bands have a gap of 3.32 eV, against a gap of 2.78 eV in r²SCAN with spin–orbit coupling.", "Within 0.3 eV of their bottom, the conduction bands have minima at the zone-boundary point k = (0.5, 0.5, −0.5) (2 valleys) and at the zone-boundary point k = (0, 1, 0) (one valley). Here k is in the reciprocal axes of the conventional cell. Valleys with a barrier of under 15 meV between them count as one."]}, "run_times": {"this_property": ["r²SCAN single point, 2 runs (12 atoms): 10 s (3×3×3 k-mesh) and 22 s (5×5×5 k-mesh) on 4 vCPUs (AMD EPYC).", "r²SCAN single point with band energies (12 atoms, 3×3×3 k-mesh, bands at 77 k-points): 11 s on 16 vCPUs (AMD EPYC).", "r²SCAN single point with band energies (12 atoms, 3×3×3 k-mesh, bands at 18 k-points): 19 s on 4 vCPUs (AMD EPYC).", "r²SCAN+SOC single point with band energies, 6 runs (12 atoms, 3×3×3 k-mesh): from 9 s (bands at 8 k-points) to 72 s (bands at 115 k-points) on 16 vCPUs, summing to 3.6 min.", "Gaussian-process model of a hybrid's correction to the bands, 3 runs: 2 to 4 s each on 4 vCPUs (AMD EPYC), summing to 9 s.", "HSE06+SOC single point with band energies, 2 runs (12 atoms, 18 k-points, light settings): 2.9 min (bands at 12 k-points) and 3.9 min (bands at 18 k-points) on 16 vCPUs (Intel Xeon).", "BoltzTraP2, band interpolation and Boltzmann transport (12 atoms, 15 bands, 402 irreducible k-points): 5 s on 4 vCPUs (AMD EPYC).", "BoltzTraP2, band interpolation and search for valleys (12 atoms, 15 bands, 402 irreducible k-points): 2 s on 4 vCPUs (AMD EPYC).", "Together these used 2.9 vCPU-hours."]}}